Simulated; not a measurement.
{"formula": "Ti0.744Zr0.256S2", "space_group": "P-3m1", "property": "random alloy", "of": {"alloy": "Ti1-xZrxS2", "x": 0.256}, "method": {"name": "r²SCAN+rVV10 on a special quasirandom cell of 117 atoms, at 0 K and without the entropy of mixing; the gap is HSE06's without spin–orbit coupling, self-consistent on one k-point, plus what a dense mesh adds in the end members, and with degenerate band edges averaged", "program": "The DFT code, and icet 4.0 for the arrangement", "known_error": "In our tests on 27 semiconductors to which it gave under 1 eV, HSE06 missed the measured gap by 0.2 eV on average; in 15 alloys, mostly of tetrahedral semiconductors, its bowing was 0.2 eV off on average."}, "notes": ["A point with no name holds a band edge of an end member, and in the alloy may lie on a valley's slope.", "The distances are means over each shared site's 6 nearest atoms.", "The formation energy is relative to ω-Ti (lower in r²SCAN+rVV10 than its usual form), ω-Zr (lower in r²SCAN+rVV10 than its usual form) and orthorhombic S₈.", "Our list of phases has no other structure of this formula, so none was compared.", "Coordinates of k are in the reciprocal axes of the conventional cell."], "values": {"band_gap_eV": 0.94, "band_gap_with_spin_orbit_eV": null, "gap_type": "indirect", "valence_top_at": "Γ", "conduction_bottom_at": "L", "least_direct_gap_eV": 1.45, "gaps_to_the_conduction_edge_at_other_points_eV": {"near k = (0, 0.35, 0.33)": 1.11}, "bowing_at_this_x_eV": -0.25, "end_members_gaps_in_this_structure_eV": {"TiS2": 0.62, "ZrS2": 1.67}, "mixing_energy_meV_per_atom": 15.2, "interaction_parameter_eV_per_shared_site": 0.24, "formation_energy_eV_per_atom": -1.572, "density_g_per_cm3": 3.37, "volume_Å3_per_atom": 20.22, "volume_above_vegards_law_percent": 0.3, "mean_nearest_neighbour_distances_Å": {"Ti–S": 2.43, "Zr–S": 2.54}}, "structure": {"cell": {"a": 3.483, "c": 5.773}, "sites": [[{"Ti": 0.744, "Zr": 0.256}, "1a", 0, 0, 0], ["S", "2d", "1/3", "2/3", 0.2449]], "relaxed_in": "r²SCAN+rVV10", "starting_structure": "one between the relaxed TiS2 and ZrS2, both begun in the structure of TiS2, which is a measured one from the Crystallography Open Database"}, "ground_state": {"method": "r²SCAN+rVV10", "program": "dft", "energy_above_hull_meV_per_atom": 15}, "notes_on_the_results": {"notes": ["The gap with spin–orbit coupling has no value, since an end member's gap in r²SCAN+rVV10 is too narrow for the coupling's change to be told. Taken as it stands, the coupling's change of −0.03 eV would give 0.91 eV.", "The structure is the supercell's average, in TiS2's symmetry, and the atoms lie up to 0.16 Å from its sites. A learned potential took the relaxation's first steps, and DFT finished it."]}, "run_times": {"this_property": ["r²SCAN+rVV10 single point, 9 runs: from 3 s (3 atoms, 243 k-points, light settings) to 25 s (6 atoms, 144 k-points, spin-polarised, light settings) on 4 vCPUs (Intel Xeon), summing to 74 s.", "r²SCAN+rVV10 relaxation, 4 runs (3 atoms): from 10 s (847 k-points, 3 steps) to 51 s (375 k-points, 11 steps) on 4 vCPUs, summing to 94 s.", "r²SCAN+rVV10 relaxation (117 atoms, 2×2×2 k-mesh, 6 steps): 24 min on 16 vCPUs (AMD EPYC).", "r²SCAN+rVV10 single point with band energies, 7 runs (3 atoms): from 3 s (450 k-points, bands at 20 k-points) to 6 s (39 k-points, bands at 6 k-points) on 4 vCPUs, summing to 30 s.", "r²SCAN+rVV10 single point with band energies (117 atoms, 1 k-point, bands at 14 k-points): 14 min on 16 vCPUs (AMD EPYC).", "The learned potential PET-MAD, first guess at the structure, which DFT may not use (3 atoms): 11 s on 4 vCPUs (AMD EPYC).", "The learned potential PET-MAD, relaxations of the shaken end members, with the choice of their supercell (117 atoms): 53 s on 4 vCPUs (AMD EPYC).", "HSE06 single point with band energies, 4 runs (3 atoms, bands at 6 k-points): from 19 s to 30 s (both of those: 39 k-points) on 16 vCPUs, summing to 1.7 min.", "icet and the learned potential PET-MAD, search for a special quasirandom structure, and its relaxation to start DFT from (117 atoms): 74 s on 4 vCPUs (AMD EPYC).", "r²SCAN+rVV10+SOC single point with band energies, 2 runs (3 atoms, 39 k-points, bands at 6 k-points): 16 to 17 s each on 4 vCPUs (Intel Xeon).", "HSE06 single point with unfolded bands (117 atoms, 1 k-point, bands at 5 k-points): 40 min on 32 vCPUs (AMD EPYC).", "Together these used 33 vCPU-hours.", "Its runs, timed or not, include those on its pure end members."]}}